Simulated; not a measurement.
{"formula": "Cr3Pd12Au", "space_group": "P4/mmm", "property": "altermagnetism and spin splitting", "method": {"name": "r²SCAN", "program": "dft", "known_error": "Its classing of a given order agreed with a second analysis for all 137 antiferromagnets in our tests, so it is as sure as the calculated order and structure."}, "notes": ["The values leave out spin–orbit coupling.", "The remaining notes are on the crystal's structure and ground state.", "r²SCAN puts the magnetic metals Cr, Fe and Co too low in energy beside many of their compounds, so one that has been made can seem unstable, most of all where that element is among its competing phases.", "r²SCAN can give a metal moments that are too large, or that the real one lacks, and can choose the wrong order."], "values": {"is_altermagnet": false, "largest_spin_moment_within_a_sphere_μB": 3.44}, "structure": {"cell": {"a": 3.907, "c": 15.655}, "sites": [["Cr", "1a", 0, 0, 0], ["Cr", "2g", 0, 0, 0.2481], ["Pd", "1c", 0.5, 0.5, 0], ["Pd", "1d", 0.5, 0.5, 0.5], ["Pd", "2h", 0.5, 0.5, 0.2463], ["Pd", "4i", 0, 0.5, 0.1238], ["Pd", "4i", 0, 0.5, 0.3692], ["Au", "1b", 0, 0, 0.5]], "relaxed_in": "r²SCAN", "starting_structure": "a calculated one from the Alexandria database"}, "ground_state": {"method": "r²SCAN", "program": "dft", "energy_above_hull_meV_per_atom": 1, "magnetic_order": "antiferromagnetic"}, "notes_on_the_results": {"notes": ["In the calculated order, spins are opposed in all of the Cr1–Cr2 pairs at 3.88 Å and in all of the Cr1–Cr1 pairs at 3.91 Å. An element's sites are numbered as they come in the structure. The real crystal's pattern can be another.", "It isn't an altermagnet, since a translation takes one spin's atoms to the other's, which makes the two spins' bands the same at every k-point. None of the orders that were searched is one."]}}